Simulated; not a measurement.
{"formula": "YbGa4", "space_group": "C2/m", "property": "Seebeck coefficient against doping and temperature", "of": {"carriers": "electrons"}, "method": {"name": "Boltzmann equation at a constant relaxation time, on HSE06's bands with spin–orbit coupling, as our own script fitted them to its levels and r²SCAN's", "program": "The DFT code and BoltzTraP2 26.3.1", "known_error": "In our tests on five undoped semimetals at 300 K, it had the wrong sign in two, and missed the measured coefficients by 8 to 79 μV/K, while it gave another, Fe₂VAl, a false gap of about 1 eV. In later tests with the DFT code on ScAs and WSi₂, whose bands overlap by over 1 eV, it had the right signs, and missed their small coefficients by up to 7 μV/K. Our only test on a doped crystal whose bands overlap by over 0.1 eV in r²SCAN was Cu₃SbSe₄, which is really a semiconductor, and there it missed measured coefficients by up to 370 μV/K."}, "notes": ["Each mass is that of one parabolic band with as many electrons and the same conductivity or Seebeck coefficient. Those are of the electrons alone, and count the undoped crystal's own among them.", "The values without an axis are for grains of all orientations side by side. In so low a symmetry the axes are the conductivity's principal ones, which are found anew at each doping and temperature.", "While one sign of carrier conducts, the coefficient depends on how the relaxation time changes with energy, and not on its length. The second set of values has scattering in proportion to the density of states, which in doped crystals missed measurements by more, nearly always falling short, and sometimes had the wrong sign. Among undoped semimetals it had the measured sign in CoSi, NbP, NbAs, TaAs and ScAs, but on r²SCAN's bands not in Fe₂VAl.", "Doping only moves the Fermi level in the static crystal's bands, which is crude at 10²¹ per cm³. Phonon drag and polarons are left out, and whether the crystal can be so doped or so heated isn't calculated.", "The remaining notes are on the crystal's structure and ground state.", "r²SCAN binds trivalent Yb too weakly, by about 0.6 eV for each Yb atom beyond its usual error, and divalent YbCl₂ by 0.4, in our tests against measurement. It also puts Yb's filled 4f levels too high, which narrows the gap of a compound of divalent Yb or closes it."], "caution": "Some of these results are doubtful; see the notes after them.", "values": {"seebeck_coefficient_microvolt_per_K": null}, "structure": {"cell": {"a": 6.074, "b": 6.045, "c": 6.025, "beta": 119.03}, "sites": [["Yb", "2a", 0, 0, 0], ["Ga", "4h", 0, 0.2313, 0.5], ["Ga", "4i", 0.4056, 0, 0.7702]], "relaxed_in": "r²SCAN", "starting_structure": "a measured one from the Crystallography Open Database"}, "ground_state": {"method": "r²SCAN", "program": "dft", "energy_above_hull_meV_per_atom": 0, "magnetic_order": "none"}, "notes_on_the_results": {"notes": ["The fit to HSE06's levels misses by more than our check allows. The interpolation misses further points by about 58 meV and puts a band edge 61 meV beyond every calculated level, which is more than our check allows. So the figures are only a guide, and aren't counted as this crystal's values.", "The bands are r²SCAN's, corrected by a fit to HSE06's own levels at 103 k-points. Near the edges the fit misses a point that is left out of it by about 74 meV, on average.", "The bands have an overlap of 1.00 eV, against an overlap of 0.40 eV in r²SCAN with spin–orbit coupling. A narrow gap or an overlap can change much with the method, and these results with it. HSE06 was made self-consistent on a thin k-mesh, which can widen a narrow gap by about 0.05 eV. HSE06 places f bands only roughly, so these results would be unreliable if the narrow f bands of Yb lay near a band edge, which this calculation doesn't tell.", "Within 0.3 eV of their bottom, the conduction bands have minima at a point near k = (0.21, 0, −0.15) (2 valleys). Here k is in the reciprocal axes of the conventional cell. Near the valence band's top the fit misses one of HSE06's own levels by 26 meV. Near the conduction band's bottom the fit misses one of HSE06's own levels by 37 meV, so a valley there may be only the fit's, and the electrons' masses and coefficients may be well off. Valleys with a barrier of under 15 meV between them count as one.", "BoltzTraP2 interpolated the bands from 646 k-points that symmetry leaves distinct, and misses further points in and around the overlap by about 58 meV.", "If the real crystal has a gap, even HSE06 may leave it too narrow or closed, since the structure was relaxed without one, which can move the bonds that set it.", "The undoped crystal's own electrons and holes change the coefficient by 10 μV/K or more up to 10²¹ per cm³ at 300 K, up to 10²¹ at 600 K and up to 10²¹ at 900 K, and the second set's often at heavier doping and lower temperature too. Those values hang on the overlap, and on giving electrons and holes the same relaxation time.", "The undoped values hang on the overlap, and the coefficient above all on the assumption that electrons and holes have the same relaxation time. At 300, 600 and 900 K the two sets disagree even in its sign, so the bands alone don't settle it.", "The highest power factor is sought among the dopings of 10¹⁷ to 10²¹ per cm³ that give the coefficient the carriers' own sign, and leave the Fermi level within 0.5 eV of the overlap. At 900 K it is still rising at one of those limits. At 300, 600 and 900 K its coefficient is under 100 μV/K in size, so the carriers' own conduction of heat would leave a poor thermoelectric.", "The remaining notes are on the crystal's structure and ground state.", "Spin–orbit coupling takes the ground state's density of states at the Fermi level from 0.24 to 0.37 per eV per atom."]}, "run_times": {"this_property": ["r²SCAN+SOC single point with band energies, 8 runs (5 atoms, 512 k-points): from 13 s (bands at 15 k-points) to 20 s (bands at 115 k-points) on 16 vCPUs (AMD EPYC), summing to 2.4 min.", "Gaussian-process model of a hybrid's correction to the bands, 5 runs: 1 to 4 s each on 4 vCPUs (AMD EPYC), summing to 10 s.", "HSE06+SOC single point with band energies, 4 runs (5 atoms, 45 k-points, light settings): from 4.3 min to 6.4 min (both of those: bands at 20 k-points) on 16 vCPUs (AMD EPYC), summing to 22 min.", "BoltzTraP2, band interpolation and Boltzmann transport (5 atoms, 10 bands, 646 irreducible k-points): 13 s on 4 vCPUs (AMD EPYC).", "BoltzTraP2, band interpolation and search for valleys (5 atoms, 10 bands, 646 irreducible k-points): 7 s on 4 vCPUs (AMD EPYC).", "Together these used 6.5 vCPU-hours."]}}